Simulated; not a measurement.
{"formula": "CaRh2Zn9", "space_group": "I4_1/amd", "property": "Bader charges", "method": {"name": "r²SCAN, with Bader's analysis of the density", "program": "our DFT code", "known_error": "In our tests on over 100 crystals, our DFT code's and VASP's mean charges of an element differed by 0.01 e in the median, and by about 0.3 e at most, in perchlorates, where our DFT code's match a calculation with all the electrons."}, "notes": ["Sites are numbered by element in the order of the structure's list, and are given only where an element's atoms differ by 0.05 e or more.", "A Bader charge is not an oxidation state: in a salt it's usually smaller, and in an alloy it also counts how the atoms share the space.", "Our own script averages the atoms' charges, and gives any maximum of the density on a bond between two like atoms of a non-metal or metalloid to those atoms.", "Electrons between the atoms, as in an electride, count as an atom's unless the density has a maximum there."], "values": {"mean_charges_e": {"Ca": 1.42, "Rh": -0.91, "Zn": 0.04}, "charges_of_unlike_sites_e": {"Zn1": 0.27, "Zn2": 0.02}, "mean_basin_volumes_Å3": {"Ca": 14.4, "Rh": 19.4, "Zn": 14.9}}, "structure": {"origin_choice": 2, "cell": {"a": 10.42, "c": 6.889}, "sites": [["Ca", "4a", 0, 0.75, 0.125], ["Rh", "8d", 0, 0, 0.5], ["Zn", "4b", 0, 0.25, 0.375], ["Zn", "32i", 0.1219, 0.0419, 0.1834]], "relaxed_in": "r²SCAN", "starting_structure": "a calculated one from the Alexandria database"}, "ground_state": {"method": "r²SCAN", "program": "our DFT code", "energy_above_hull_meV_per_atom": 22, "magnetic_order": "none"}, "run_times": {"this_property": ["Our DFT code, r²SCAN single point with Bader charges (24 atoms, 256 k-points): 29 s on 16 vCPUs (Intel Xeon)."]}}